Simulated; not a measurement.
{"formula": "C18H14ClN3", "space_group": "P-1", "property": "orbital make-up of the electronic states", "method": {"name": "r²SCAN+rVV10, with Löwdin's projections of the states", "program": "our DFT code", "known_error": "In our tests on 61 crystals, our DFT code and VASP agreed within 0.05 eV on a centre and 1 point on a share nine times in ten, but another choice of orbitals often changes a share by 10 to 60% of itself, and typically moves a centre by 0.1 eV, or by 0.3 for an early metal's d and 0.7 for a metal's p."}, "notes": ["Our DFT code projects the states on free atoms' orbitals, made orthogonal by Löwdin's method, and our own script averages over energy, so counts and shares are approximate.", "A shell's centre is the mean energy of the middle 80% of its filled states, over all its element's atoms, and its marks are the means around their 10% and 90% points. Its count includes its share of the bonds, so a formally empty shell has one too.", "Energies are from the valence-band top, and states are counted down to −12 eV. A shell may have gaps between its marks, so its centre is a mean and needn't be a level. Weight in a distant band can pull a mark far out, and the centre too.", "The shares of the highest filled and the lowest empty state are means over any states that are degenerate with them. Those within 0.3 eV can differ, since a flatter band nearby can outweigh that state.", "The rest of the states lies in shells that aren't named, such as most elements' outer s, or in no orbital, as between the atoms.", "The remaining notes are on the crystal's structure and ground state.", "In a crystal of molecules, the gap in r²SCAN+rVV10 was typically 35 to 45% narrower than by G₀W₀ in our tests."], "caution": "Some of these results are doubtful; see the notes after them.", "structure": {"cell": {"a": 9.293, "b": 9, "c": 9.41, "alpha": 90.49, "beta": 108.14, "gamma": 100.33}, "sites": [["C", "2i", 0.0065, 0.3109, 0.0829], ["C", "2i", 0.108, 0.8159, 0.8937], ["C", "2i", 0.1175, 0.9123, 0.23], ["C", "2i", 0.1419, 0.8584, 0.7658], ["C", "2i", 0.1501, 0.8896, 0.3817], ["C", "2i", 0.2273, 0.8939, 0.1633], ["C", "2i", 0.2337, 0.4142, 0.7907], ["C", "2i", 0.2573, 0.991, 0.803], ["C", "2i", 0.2893, 0.8488, 0.4593], ["C", "2i", 0.2945, 0.0276, 0.9549], ["C", "2i", 0.2953, 0.5219, 0.9109], ["C", "2i", 0.2926, 0.4252, 0.6702], ["C", "2i", 0.3899, 0.8303, 0.3808], ["C", "2i", 0.3981, 0.156, 0.0455], ["C", "2i", 0.4073, 0.2206, 0.1832], ["C", "2i", 0.4138, 0.6386, 0.9065], ["C", "2i", 0.4113, 0.5392, 0.6642], ["C", "2i", 0.4739, 0.6488, 0.7845], ["H", "2i", 0.0114, 0.9461, 0.1657], ["H", "2i", 0.0427, 0.6304, 1.0166], ["H", "2i", 0.0474, 0.3921, 0.1802], ["H", "2i", 0.0672, 0.9047, 0.4374], ["H", "2i", 0.1069, 0.272, 0.0689], ["H", "2i", 0.0872, 0.7976, 0.6576], ["H", "2i", 0.1425, 0.3205, 0.7903], ["H", "2i", 0.2537, 0.513, 1.0065], ["H", "2i", 0.3058, 0.0567, 0.7278], ["H", "2i", 0.3205, 0.8305, 0.5777], ["H", "2i", 0.3355, 0.1811, 0.251], ["H", "2i", 0.4523, 0.5448, 0.5684], ["H", "2i", 0.4994, 0.7968, 0.4364], ["H", "2i", 0.4652, 0.7894, 0.0985], ["N", "2i", 0.2016, 0.9196, 0.0094], ["N", "2i", 0.3602, 0.8517, 0.235], ["N", "2i", 0.494, 0.7579, 0.0076], ["Cl", "2i", 0.2127, 0.2879, 0.5194]], "relaxed_in": "r²SCAN+rVV10", "starting_structure": "a measured one from the Crystallography Open Database"}, "values": {"filled_shells": {"C 2p": {"electrons_per_atom": 2.7, "centre_eV": -5.7, "lower_mark_eV": -9.7, "upper_mark_eV": -1.8}, "H 1s": {"electrons_per_atom": 0.6, "centre_eV": -6.86, "lower_mark_eV": -10.3, "upper_mark_eV": -4.6}, "N 2p": {"electrons_per_atom": 3.3, "centre_eV": -5.89, "lower_mark_eV": -10.5, "upper_mark_eV": -2.1}, "Cl 3p": {"electrons_per_atom": 5.1, "centre_eV": -4.36, "lower_mark_eV": -7.5, "upper_mark_eV": -2.9}}, "shares_within_0.3_eV_of_the_valence_band_top_percent": {"C 2p": 94, "H 1s": 2, "N 2p": 1, "Cl 3p": 1, "the rest": 1}, "shares_within_0.3_eV_of_the_conduction_band_bottom_percent": {"C 2p": 70, "N 2p": 23, "H 1s": 1, "the rest": 6}, "shares_of_the_highest_filled_state_percent": {"C 2p": 94, "H 1s": 2, "Cl 3p": 2, "N 2p": 2, "the rest": 1}, "shares_of_the_lowest_empty_state_percent": {"C 2p": 67, "N 2p": 26, "H 1s": 1, "the rest": 6}}, "ground_state": {"method": "r²SCAN+rVV10", "program": "our DFT code", "energy_above_hull_meV_per_atom": 230, "magnetic_order": "none"}, "notes_on_the_results": {"notes": ["What a shell has below the lowest energy that is counted, as in the 2s bands of N, O and F, is left out, so its count can be short. That limit may run through a band here, so the marks and centres of H 1s and N 2p may depend on it."]}, "run_times": {"this_property": ["Our DFT code, r²SCAN+rVV10 single point with density of states (72 atoms, 3×3×3 k-mesh, 7×7×7 k-mesh for the density of states): 3.1 min on 16 vCPUs (AMD EPYC)."]}}